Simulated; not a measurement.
{"formula": "Ba2RhNbO6", "space_group": "Fm-3m", "property": "band gap", "method": {"name": "HSE06, without phonons or spin–orbit coupling, but for the values that name the coupling", "program": "dft"}, "notes": ["If this gap lies between the filled and the empty d levels of Rh, excitations within that shell can absorb light far below it."], "caution": "The crystal's structure or ground state is in some doubt; see the notes after the results.", "values": {"band_gap_eV": 2.83, "gap_type": "direct", "valence_top_at": "X", "conduction_bottom_at": "X", "least_direct_gap_eV": 2.83, "band_gap_with_spin_orbit_eV": 2.77}, "structure": {"cell": {"a": 8.098}, "sites": [["Ba", "8c", 0.25, 0.25, 0.25], ["Rh", "4a", 0, 0, 0], ["Nb", "4b", 0.5, 0.5, 0.5], ["O", "24e", 0.254, 0, 0]], "relaxed_in": "r²SCAN", "starting_structure": "a calculated one from the Alexandria database"}, "ground_state": {"method": "r²SCAN", "program": "dft", "energy_above_hull_meV_per_atom": 12, "band_gap_eV": 1.37, "magnetic_order": "none"}, "notes_on_the_results": {"notes": ["The conduction bands are as low at Γ, to within 0.01 eV.", "The gap with spin–orbit coupling is HSE06's, less the 0.06 eV that the coupling takes from the gap in r²SCAN on this structure.", "The remaining notes are on the crystal's structure and ground state.", "The crystal lies 12 meV per atom above another structure of this formula, one built by analogy with a form of Ba₂CrNbO₆, in space group P6_3/mmc."], "on_the_method": {"known_error": "In our tests on 13 compounds of Ru, Rh or Os without moments, to which it gave under 2.3 eV, HSE06's gap was always wider than the measured one, by 0.35 eV on average."}}, "run_times": {"this_property": ["HSE06 single point with band energies (10 atoms, 5×5×5 k-mesh, bands at 3 k-points): 27 s on 16 vCPUs (AMD EPYC).", "r²SCAN+SOC single point with band energies (10 atoms, 4×4×4 k-mesh, with a search for the band edges over many further k-points): 7 s on 16 vCPUs (AMD EPYC).", "Together these used 9.1 vCPU-minutes.", "Of these, the runs added for a study of the band edges with spin–orbit coupling (methods run: r²SCAN+SOC) used 1.9 vCPU-minutes.", "A calculation may also rest on runs that weren't added for it."]}}